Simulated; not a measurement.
{"formula": "Rb2Pt(OH)6", "space_group": "P-3", "property": "refractive index and optical absorption", "method": {"name": "r²SCAN+rVV10 by independent particles, moved to HSE06's gap, without excitons, local fields, phonons or spin–orbit coupling", "program": "dft", "known_error": "In our tests on 54 crystals with direct gaps over 1.2 eV, it missed the refractive index measured below the gap by 3% on average, while Abbe numbers were about a quarter too high, and absorption near the edge was often only half the measured."}, "notes": ["If p, d or f levels of Pt form a band edge, spin–orbit coupling mixes them, which can brighten a weak or forbidden transition, though not one that parity forbids.", "If this gap lies between the filled and the empty d levels of Pt, excitations within that shell can absorb light far below it.", "The onsets share the error of HSE06's gap. We have no test on such crystals, and in our tests on nine compounds of Pd, Pt or Ir without moments, none an oxide, fluoride or chloride, HSE06 missed the measured gap by 0.3 eV on average, either way.", "The remaining notes are on the crystal's structure and ground state.", "In our tests on compounds of Rh, Ir, Pd, Pt or Au with oxygen or a halogen, the gap in r²SCAN+rVV10 was typically 30 to 50% narrower than HSE06's, which may itself be too wide."], "caution": "The crystal's structure or ground state is in some doubt; see the notes after the results.", "values": {"refractive_index_at_long_wavelengths": 1.74, "electronic_permittivity": 3.04, "refractive_index_at_589_nm": 1.77, "refractive_index_at_589_nm_by_polarisation": {"across c": 1.75, "along c": 1.81}, "birefringence_at_long_wavelengths": 0.05, "birefringence_at_589_nm": 0.054, "abbe_number": 40, "onset_of_direct_absorption_at_1_per_μm_eV": 4.89, "onset_above_band_gap_eV": 0.23, "onset_of_direct_absorption_at_10_per_μm_eV": 6.31, "direct_absorption_at_589_nm_per_μm": 0, "efficiency_of_an_ideal_solar_cell_0.5_μm_thick_by_direct_absorption_percent": 0.0}, "structure": {"cell": {"a": 6.46, "c": 4.535}, "sites": [["Rb", "2d", "1/3", "2/3", 0.1819], ["Pt", "1a", 0, 0, 0], ["O", "6g", 0.101, 0.2947, 0.7487], ["H", "6g", 0.0825, 0.8006, 0.5942]], "relaxed_in": "r²SCAN+rVV10", "starting_structure": "a calculated one, made by putting other elements into a structure from the Materials Project or the Crystallography Open Database and relaxing it with the learned potential PET-OMat"}, "ground_state": {"method": "r²SCAN+rVV10", "program": "dft", "energy_above_hull_meV_per_atom": 6, "magnetic_order": "none"}, "notes_on_the_results": {"notes": ["Every transition is moved up by 1.45 eV, which makes the least direct gap 4.67 eV, as in HSE06. That is also its band gap, to within 0.02 eV.", "The transition across r²SCAN+rVV10's least direct gap, at L, is forbidden or nearly so: its Kane energy 2|p|²/m is under 0.01 eV. The first transition at that point whose mean Kane energy is 1 eV or more lies 2.34 eV higher.", "The polarisations' onsets lie close together: their spread, from where one reaches 1 per μm to where all do, is 0.07 eV.", "Up to 12 eV, the mean ε₂, smoothed by 0.1 eV, has peaks of 0.65 at 5.2 eV, 5.2 at 7.2 eV, 5.5 at 7.9 eV and 2.5 at 11.0 eV.", "The remaining notes are on the crystal's structure and ground state.", "The crystal lies 6 meV per atom above another structure of this formula, one built by analogy with a form of K₂PtO₆H₆, in space group R-3."]}, "run_times": {"this_property": ["HSE06 single point with band energies (15 atoms, 36 k-points, bands at 3 k-points): 11 s on 16 vCPUs (Intel Xeon).", "r²SCAN+rVV10 single point with independent-particle optics (15 atoms, 96 k-points, 83 bands, k·p interpolation between the k-points): 34 s on 4 vCPUs (Intel Xeon).", "r²SCAN+rVV10 single point with independent-particle optics (15 atoms, 96 k-points, 1 k-point for the optics, 28 empty bands): 20 s on 4 vCPUs (Intel Xeon).", "Together these used 6.5 vCPU-minutes."]}}